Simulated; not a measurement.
{"formula": "KIO2F2", "space_group": "Pca2_1", "property": "second-order optical susceptibility", "method": {"name": "r²SCAN perturbation theory to third order, for the electrons at low frequency with the ions held", "program": "The DFT code, with our own scripts for the figures over directions", "known_error": "In our tests on 17 crystals with gaps over 1.5 eV in r²SCAN, a main entry was typically 15% from the one measured with infrared light and at worst 3 times it, in NaNO₂, and small entries were far rougher."}, "notes": ["The response has local fields but no excitons, and keeps r²SCAN's own gap, which is about 4.8 eV on its k-mesh, though a mesh can miss the band edges.", "d is half of χ⁽²⁾, in Voigt's notation with x, y and z along a, b and c. Symmetry, and Kleinman's at low frequency, gives the entries that aren't listed, and all change sign in the inverted crystal.", "A powder's d is Kurtz and Perry's root mean square over orientations, which ignores phase matching. The largest d is a size, without its sign.", "Miller's ratio is the powder's d over the cube of the mean linear susceptibility.", "The values leave out spin–orbit coupling.", "The remaining notes are on the crystal's structure and ground state.", "The gap of a halide in r²SCAN is typically 25 to 35% too narrow, by our tests.", "With spin–orbit coupling a gap in r²SCAN is usually too narrow, so it needn't be nearer the real one than the gap without."], "values": {"powder_d_pm_per_V": 2.68, "largest_d_with_pump_and_harmonic_polarised_alike_pm_per_V": 5.83, "light_polarised_for_that_d": "along c", "d_pm_per_V": {"d33": -5.83, "d32": -0.89, "d31": -0.1}, "refractive_indices_for_light_polarised": {"along a": 1.628, "along b": 1.567, "along c": 1.624}, "miller_ratio_pm_per_V": 0.678}, "measured": ["Measured: refractive index 1.597 (at 1064 nm, greatest principal value).", "Measured: refractive index 1.554 (at 1064 nm, least principal value)."], "structure": {"cell": {"a": 8.296, "b": 6.076, "c": 8.319}, "sites": [["K", "4a", 0.2108, 0.0374, 0], ["I", "4a", -0.003, 0.4319, 0.2838], ["O", "4a", 0.0433, 0.6527, 0.9853], ["O", "4a", 0.2002, 0.3386, 0.2606], ["F", "4a", 0.0692, 0.7278, 0.3635], ["F", "4a", 0.0794, 0.8706, 0.7069]], "relaxed_in": "r²SCAN", "starting_structure": "a calculated one from the Materials Project"}, "ground_state": {"method": "r²SCAN", "program": "dft", "energy_above_hull_meV_per_atom": 0, "magnetic_order": "none"}, "run_times": {"this_property": ["r²SCAN DFPT Raman tensors and χ⁽²⁾ with their ground state (24 atoms, 12 k-points, 36-point k-mesh for the density and further k-points of its own for the field's response): 88 s on 16 vCPUs (AMD EPYC)."]}}